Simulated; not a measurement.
{"formula": "CdO", "space_group": "R3m", "property": "dielectric response", "method": {"name": "r²SCAN perturbation theory, at 0 K", "program": "dft", "known_error": "In our tests against measurements, in r²SCAN, electronic permittivities were typically 5% off (81 crystals)."}, "notes": ["The remaining notes are on the crystal's structure and ground state.", "The gap of an oxide of Zn, Cd, In or tetravalent Sn in r²SCAN is often half the real one."], "caution": "Some of these results are doubtful; see the notes after them.", "structure": {"cell": {"a": 3.618, "c": 25.872}, "sites": [["Cd", "3a", 0, 0, 0], ["Cd", "3a", 0, 0, 0.2219], ["Cd", "3a", 0, 0, 0.4441], ["O", "3a", 0, 0, 0.0852], ["O", "3a", 0, 0, 0.3075], ["O", "3a", 0, 0, 0.5293]], "relaxed_in": "r²SCAN", "starting_structure": "a calculated one from the Alexandria database"}, "values": {"static_permittivity": null, "electronic_permittivity": null, "ionic_permittivity": null, "refractive_index": null, "principal_refractive_indices": null, "birefringence": null, "reflectance_below_the_gap": null, "electronic_polarisability_Å3_per_formula_unit": null, "static_permittivity_tensor": null, "electronic_permittivity_tensor": null, "born_charges_e": null, "infrared_active_frequencies_cm-1": null, "permittivity_that_each_adds": null, "other_optical_frequencies_cm-1": null, "highest_polar_longitudinal_frequency_cm-1": null}, "ground_state": {"method": "r²SCAN", "program": "dft", "energy_above_hull_meV_per_atom": 84, "magnetic_order": "none"}, "notes_on_the_results": {"notes": ["The k-mesh may be coarse for the vibrations. It wasn't refined further, since a small error in their forces would change the static permittivity by under 4%.", "The numbers that follow are only as calculated, and are too unsure to count as results. In r²SCAN the least direct gap is only 0.12 eV, under our limit of 0.3 eV, below which the response to a field may not be converged.", "Electronic permittivity ε∞, with the ions held: 9.33 in the plane of a and b and 7.89 along c, with a mean of 8.85. Well below the gap and above the vibrations, the mean gives a refractive index of 2.975, and the birefringence is 0.245, with the lower index for a field along c. The least direct gap is only 0.12 eV in r²SCAN, whose gaps are usually too narrow, so the electronic permittivity and the figures that grow with it may be too large. In our tests r²SCAN's ε∞ was 7% above measurement in GaAs, but 29% in Cu₂O, whose band edge has d states.", "Born charges in e, as means over directions: Cd1 +2.38, Cd2 +2.39, Cd3 +2.37, O1 −2.37, O2 −2.39, O3 −2.37. For a shift and a field along c they are +2.29, +2.36, +2.33, −2.34, −2.36 and −2.28.", "Static permittivity, with the ions free and the cell held: 14.5 in the plane of a and b and 13.5 along c, with a mean of 14.2. Of the 5.31 that the ions add to the mean permittivity, 3.39 comes from the vibration at 348 cm⁻¹ (kinetic energy 88% O and 12% Cd) and 1.87 from that at 322 cm⁻¹ (88% O and 12% Cd). The polar vibrations' mean frequency, weighted by what each adds and taken over inverse squares, is 338 cm⁻¹. That leaves out those under 322 cm⁻¹, which together add only 0.01.", "Optical vibrations at Γ, without the longitudinal shift, in cm⁻¹: 45* (×2), 48* (×2), 147*, 149*, 322*, 348* (×2), 370* (×2), 372* (×2), 454*, 459*. Those marked * are infrared-active. The lowest optical vibration's kinetic energy is 90% Cd and 10% O, and the highest one's 95% O. With the field that a long polar wave brings, the highest frequency in any direction is 460 cm⁻¹.", "The remaining notes are on the crystal's structure and ground state.", "The crystal lies 84 meV per atom above another structure of this formula, a measured one (COD 9006671) in space group Fm-3m."]}, "run_times": {"this_property": ["r²SCAN DFPT Γ-point phonons, permittivity and Born charges with their ground state (6 atoms, 432 k-points, 5,324-point k-mesh for the density and further k-points of its own for the field's response): 73 s on 16 vCPUs (AMD EPYC)."]}}